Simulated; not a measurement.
{"formula": "Ba2CaWO6", "space_group": "I4/m", "property": "infrared spectrum", "method": {"name": "r²SCAN, from the harmonic vibrations at Γ and the Born charges", "program": "dft", "known_error": "In our tests of r²SCAN on 200 measured infrared and Raman lines of 41 crystals, half of the frequencies were within 1.6% and nine in ten within 7%, soft ones worst, but no intensity was compared with a measurement."}, "notes": ["By symmetry, the optical modes are 3Ag + 3Bg + 3Eg, seen in Raman spectra alone; 4Au + 5Eu, seen in infrared spectra alone; and Bu, seen in neither.", "The lines are at their harmonic, transverse frequencies. Stability away from Γ wasn't calculated. Only some are described one by one, mostly the strongest. Intensities are areas, averaged over directions and for a mole of the formula as it's written. A relative one has the largest as 100, and is null where symmetry forbids the line. Brackets give the direction of the field that is absorbed. Only the main shares of the kinetic energy are given. A line with no motion named may still stretch bonds.", "The values leave out spin–orbit coupling.", "The remaining notes are on the crystal's structure and ground state.", "In a wide-gap oxide of Ti, V, Nb, Ta, Mo or W, the gap in r²SCAN is typically 0 to 15% below the measured edge of absorption, by our tests."], "caution": "Some of these results are doubtful; see the notes after them.", "structure": {"cell": {"a": 5.928, "c": 8.441}, "sites": [["Ba", "4d", 0, 0.5, 0.25], ["Ca", "2a", 0, 0, 0], ["W", "2b", 0, 0, 0.5], ["O", "4e", 0, 0, 0.2717], ["O", "8h", 0.2443, 0.2998, 0]], "relaxed_in": "r²SCAN", "starting_structure": "a measured one from the Crystallography Open Database"}, "values": {"infrared_active_lines": 9, "strongest_line_cm-1": 578, "its_intensity_km_per_mol": 2794, "total_intensity_km_per_mol": 10433, "highest_polar_longitudinal_frequency_cm-1": 719, "lines": [{"frequency_cm-1": 30, "symmetry": "Eg", "relative_intensity": null, "raman_active": true, "kinetic_energy": "O 98%", "motion": "turns WO₆ groups"}, {"frequency_cm-1": 102, "symmetry": "Eu (⊥ c)", "relative_intensity": 27, "raman_active": false, "kinetic_energy": "Ba 52%, W 23%, O 23%"}, {"frequency_cm-1": 112, "symmetry": "Au (∥ c)", "relative_intensity": 13, "raman_active": false, "kinetic_energy": "Ba 53%, W 25%, O 20%"}, {"frequency_cm-1": 254, "symmetry": "Eu (⊥ c)", "relative_intensity": 92, "raman_active": false, "kinetic_energy": "O 46%, Ca 45%"}, {"frequency_cm-1": 255, "symmetry": "Au (∥ c)", "relative_intensity": 54, "raman_active": false, "kinetic_energy": "Ca 49%, O 45%"}, {"frequency_cm-1": 304, "symmetry": "Au (∥ c)", "relative_intensity": 10, "raman_active": false, "kinetic_energy": "Ca 42%, W 36%, O 22%"}, {"frequency_cm-1": 305, "symmetry": "Eu (⊥ c)", "relative_intensity": 23, "raman_active": false, "kinetic_energy": "Ca 44%, W 34%, O 22%"}, {"frequency_cm-1": 578, "symmetry": "Eu (⊥ c)", "relative_intensity": 100, "raman_active": false, "kinetic_energy": "O 97%", "motion": "stretches W–O antisymmetrically"}, {"frequency_cm-1": 581, "symmetry": "Au (∥ c)", "relative_intensity": 49, "raman_active": false, "kinetic_energy": "O 97%", "motion": "stretches W–O antisymmetrically"}, {"frequency_cm-1": 829, "symmetry": "Ag", "relative_intensity": null, "raman_active": true, "kinetic_energy": "O 100%", "motion": "stretches W–O symmetrically"}], "all_absorbing_lines_cm-1": [102, 112, 204, 254, 255, 304, 305, 578, 581], "their_relative_intensities": [27, 13, 5, 92, 54, 10, 23, 100, 49]}, "measured": ["The measured highest Raman-active phonon that isn't an LO mode is 834 cm⁻¹, by Raman spectroscopy, on a polycrystal (Andrews et al., Dalton Transactions, 2015).", "A measured frequency includes anharmonicity, which a harmonic one leaves out, and a mode that the measurement doesn't see can lie higher."], "ground_state": {"method": "r²SCAN", "program": "dft", "energy_above_hull_meV_per_atom": 0, "magnetic_order": "none"}, "notes_on_the_results": {"notes": ["The second strongest line, at 254 cm⁻¹, is 92% as strong as the strongest, so a small error could make them change places.", "The Born charges, as means over directions and each element's atoms, are 2.75 for Ba, 3.12 for Ca, 6.96 for W and −2.60 for O.", "The lowest vibration at Γ, at 30 cm⁻¹, is too near zero to tell whether the crystal would distort."]}, "run_times": {"this_property": ["r²SCAN DFPT Γ-point phonons, permittivity and Born charges with their ground state (10 atoms, 4×4×4 k-mesh, 4×4×4 k-mesh for the field's response in a reduced basis): 2.7 min on 16 vCPUs (Intel Xeon)."]}}